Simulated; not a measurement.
{"formula": "Cu3Se2", "space_group": "P-42_1m", "property": "surface energy and work function", "of": {"face": "(0 0 1)", "termination": "Se, with Cu at 0.11 Å beneath it as cut"}, "method": {"name": "r²SCAN on a slab", "program": "dft", "known_error": "In our r²SCAN tests, work functions were 0.2 eV too low on average and up to 0.7 (37 faces of 16 crystals), and five elements' mean surface energies within 21% of measurement; compounds' are untested."}, "notes": ["The surface stress is rough: in our test on one face of a metal, it went from 0.8 to 1.9 N/m with the mesh and the thickness.", "The cut breaks 10.0 Cu–Se (2.42 Å) bonds per nm², for the two new faces together.", "The slab is bare and stoichiometric. A learned potential (PET-OMat) chose its cut and starting positions, from which r²SCAN relaxed it. A reconstruction may have been missed, and no other thickness was tried."], "caution": "Some of these results are doubtful; see the notes after them.", "values": {"surface_energy_J_per_m2": 0.41, "work_function_eV": 5.16, "tensile_surface_stress_averaged_over_directions_N_per_m": 0.4, "outer_atoms_move_out_from_slab_middle_A": {"Se": 0.11}}, "structure": {"cell": {"a": 6.336, "c": 4.32}, "sites": [["Cu", "2a", 0, 0, 0], ["Cu", "4e", 0.145, 0.645, 0.2396], ["Se", "4e", 0.2697, 0.7697, 0.7356]], "relaxed_in": "r²SCAN", "starting_structure": "a measured one from the Crystallography Open Database", "slab": {"atoms": 30, "thickness_A": 13.0, "surface_cell": {"a": 6.34, "b": 6.34, "gamma": 90.0}}}, "ground_state": {"method": "r²SCAN", "program": "dft", "energy_above_hull_meV_per_atom": 0, "magnetic_order": "ferromagnetic", "kind_of_order_is_decided_in_this_method": false}, "notes_on_the_results": {"notes": ["The slab loses the crystal's weak moments, of up to 0.12 μB, so its energy is counted from the crystal without them. A run can lose moments even where they would lower its energy, so a slab with moments may be lower.", "The remaining notes are on the crystal's structure and ground state.", "The magnetic order is undecided, since the lowest states are too close to rank with confidence. DFT often gives a metal weak moments that the real one lacks, so this one's may not be real."]}, "run_times": {"this_property": ["The learned potential PET-OMat, first guess at the structure, which DFT may not use (10 atoms): 9 s on 4 vCPUs (AMD EPYC).", "The learned potential PET-OMat, screening and relaxations of candidate slabs, 4 runs (at most 96 atoms): from 41 s (1 face) to 7.2 min (13 faces) on 16 vCPUs (AMD EPYC), summing to 13 min.", "r²SCAN relaxation in a fixed cell, 8 runs (spin-polarised, cell with vacuum): from 63 s (30 atoms, 36 k-points, 4 steps) to 4.7 min (60 atoms, 25 k-points, 5 steps) on 16 vCPUs (AMD EPYC), summing to 25 min.", "r²SCAN single point, 16 runs: from 13 s (10 atoms, 1,296 k-points) to 3.7 min (20 atoms, 735 k-points, spin-polarised) on 16 vCPUs (AMD EPYC), summing to 25 min.", "Together these used 17 vCPU-hours.", "These runs were for 4 cuts of its faces together."]}}